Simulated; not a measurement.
{"formula": "ErCu2Ge2", "space_group": "I4/mmm", "property": "relaxed structure and formation energy", "method": {"name": "r²SCAN", "program": "our DFT code", "known_error": "On compounds of trivalent lanthanides with 4f in the core in our tests, it missed measured volumes by 1.5% and five formation enthalpies by 0.1 eV per atom on average. Its competing phases and elements may have used one too. Put on one zero, their energies agreed within 0.13 meV per atom in nine of ten, but about one magnetic run in fifty ended in another state."}, "notes": ["A learned potential took the relaxation's first steps, and DFT finished it. No distortion of lower symmetry was looked for, except any that an order of spins or orbitals brings, so the crystal may be unstable against one.", "The hull is built from a list of measured and predicted phases of these elements, in the same method. Most of those were relaxed by a learned potential and then loosely by DFT, which in a few left the potential's cell as it was.", "The states at the Fermi level are averaged over about 0.1 eV.", "The formation energy is relative to hcp Er (taken without spin, though weak 5d moments would lower it by about 20 meV per atom), fcc Cu and diamond Ge.", "Our list of phases has no other structure of this formula, so none was compared.", "Er is calculated as trivalent, with its 4f electrons held in the core, so their moment and levels are left out. Its PAW file is pslibrary's, regenerated with an added f projector that was set by agreement with VASP.", "Holding 4f in the core leaves false steps in formation energy from one lanthanide to the next. The energy above the hull mostly cancels these steps. A frozen 4f shell overstates the lanthanides' contraction. In our r²SCAN tests against measured cells, insulators' volumes were typically 2% too large with Pr or Nd and 1 to 2% too small with Dy to Tm, against 0.5% too large with Y, La or Lu."], "structure": {"cell": {"a": 3.994, "c": 10.266}, "sites": [["Er", "2a", 0, 0, 0], ["Cu", "4d", 0, 0.5, 0.25], ["Ge", "4e", 0, 0, 0.3817]], "relaxed_in": "r²SCAN", "before_relaxation": {"source": "a calculated one from the Materials Project", "space_group": "I4/mmm", "cell": {"a": 3.991, "c": 10.266}, "sites": [["Er", "2a", 0, 0, 0], ["Cu", "4d", 0, 0.5, 0.25], ["Ge", "4e", 0, 0, 0.3817]]}}, "values": {"formation_energy_eV_per_atom": -0.53, "energy_above_hull_meV_per_atom": 0, "band_gap_eV": 0.0, "states_at_fermi_level_per_eV_per_atom": 0.2, "unenhanced_sommerfeld_coefficient_mJ_per_K2_per_mol_of_atoms": 0.47, "density_g_per_cm3": 8.91, "volume_Å3_per_atom": 16.38, "magnetic_order_without_4f_moments": "none", "dimensions_of_bonding": 3, "is_polar": false, "nearest_neighbours_Å": {"Cu–Ge": 2.41, "Er–Ge": 3.07}, "neighbours": {"Er": "8 Ge at 3.07 Å and 8 Cu at 3.25 Å", "Cu": "4 Ge at 2.41 Å, 4 Cu at 2.82 Å and 4 Er at 3.25 Å", "Ge": "4 Cu at 2.41 Å, 1 Ge at 2.43 Å and 4 Er at 3.07 Å"}, "shortest_distances_of_other_pairs_Å": {"Er–Er": 3.99}, "lowest_mixture_of_other_formulas": [{"formula": "Er3Cu4Ge4", "space_group": "Immm", "share_of_atoms": 0.733, "formation_energy_eV_per_atom": -0.693, "structure_is_from": "the Materials Project"}, {"formula": "Cu", "share_of_atoms": 0.133}, {"formula": "Ge", "share_of_atoms": 0.133}], "energy_above_that_mixture_meV_per_atom": -22}, "notes_on_the_results": {"notes": ["The relaxed crystal is itself among the listed phases, one from the Materials Project, and the Materials Project or the COD lists a sample in its space group.", "No lower state came from starting with parallel spins."]}, "run_times": {"relaxation_and_ground_state": ["The learned potential PET-OMat, first guess at the structure, which DFT may not use (5 atoms): 6 s on 4 vCPUs (Intel Xeon).", "Our DFT code, r²SCAN single point, 5 runs (5 atoms): from 7 s (400 k-points, light settings) to 11 s (1,125 k-points) on 4 vCPUs (AMD EPYC), summing to 42 s.", "Our DFT code, r²SCAN relaxation (5 atoms, 512 k-points, 5 steps): 8 s on 4 vCPUs (AMD EPYC).", "Our DFT code, r²SCAN single point with band energies (5 atoms, 576 k-points, bands at 284 k-points): 17 s on 4 vCPUs (AMD EPYC).", "Together these used 4.9 vCPU-minutes."]}}